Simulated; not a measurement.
{"formula": "ScRh2Sb", "space_group": "P4/mmm", "property": "relaxed structure and formation energy", "method": {"name": "r²SCAN", "program": "dft", "known_error": "On compounds other than oxides and halides in our tests, it missed measured formation enthalpies by 0.06 eV per atom and volumes by 1.6% on average. Its competing phases and elements may have used any of our builds. Put on one zero, their energies agreed within 0.13 meV per atom in nine of ten, but about one magnetic run in fifty ended in another state."}, "notes": ["A learned potential took the relaxation's first steps, and DFT finished it. No distortion of lower symmetry was looked for, except any that an order of spins or orbitals brings, so the crystal may be unstable against one.", "The values with spin–orbit coupling rest on a further run, with no atom moved. All the others leave it out.", "The hull is built from a list of measured and predicted phases of these elements, in the same method. Most of those were relaxed by a learned potential and then loosely by DFT, which in a few left the potential's cell as it was.", "In our tests the cohesive energies of 22 transition metals missed by 0.4 eV per atom on average, and a compound carries its elements' errors in proportion.", "The states at the Fermi level are averaged over about 0.1 eV.", "The formation energy is relative to hcp Sc (ferromagnetic in r²SCAN, unlike the real metal; the moments lower that metal by about 40 meV per Sc atom), fcc Rh and rhombohedral Sb."], "structure": {"cell": {"a": 4.258, "c": 3.676}, "sites": [["Sc", "1a", 0, 0, 0], ["Rh", "2e", 0, 0.5, 0.5], ["Sb", "1c", 0.5, 0.5, 0]], "relaxed_in": "r²SCAN", "before_relaxation": {"source": "a calculated one from the Open Quantum Materials Database", "space_group": "P4/mmm", "cell": {"a": 4.287, "c": 3.683}, "sites": [["Sc", "1a", 0, 0, 0], ["Rh", "2e", 0, 0.5, 0.5], ["Sb", "1c", 0.5, 0.5, 0]]}}, "values": {"formation_energy_eV_per_atom": -0.801, "energy_above_hull_meV_per_atom": 90, "cohesive_energy_eV_per_atom": 5.16, "band_gap_eV": 0.0, "states_at_fermi_level_per_eV_per_atom": 0.76, "unenhanced_sommerfeld_coefficient_mJ_per_K2_per_mol_of_atoms": 1.79, "density_g_per_cm3": 9.28, "volume_Å3_per_atom": 16.66, "magnetic_order": "none", "formation_energy_with_spin_orbit_eV_per_atom": -0.795, "band_gap_with_spin_orbit_eV": 0.0, "states_at_fermi_level_with_spin_orbit_per_eV_per_atom": 0.75, "dimensions_of_bonding": 3, "is_polar": false, "nearest_neighbours_Å": {"Rh–Sb": 2.81, "Sc–Rh": 2.81}, "neighbours": {"Sc": "8 Rh at 2.81 Å and 4 Sb at 3.01 Å [cuboctahedron]", "Rh": "4 Sc at 2.81 Å, 4 Sb at 2.81 Å and 4 Rh at 3.01 Å [cuboctahedron]", "Sb": "8 Rh at 2.81 Å and 4 Sc at 3.01 Å [cuboctahedron]"}, "shortest_distances_of_other_pairs_Å": {"Sc–Sc": 3.68, "Sb–Sb": 3.68}, "lowest_mixture_of_other_formulas": [{"formula": "Sc2Rh5Sb", "space_group": "Pbam", "share_of_atoms": 0.5, "formation_energy_eV_per_atom": -0.864, "structure_is_from": "Alexandria"}, {"formula": "ScRhSb", "space_group": "F-43m", "share_of_atoms": 0.375, "formation_energy_eV_per_atom": -1.05, "structure_is_from": "OQMD"}, {"formula": "RhSb", "space_group": "Pnma", "share_of_atoms": 0.125, "formation_energy_eV_per_atom": -0.524, "structure_is_from": "the Materials Project"}], "energy_above_that_mixture_meV_per_atom": 90}, "notes_on_the_results": {"notes": ["Another structure of this formula, one from OQMD in space group I4/mmm, lies 64 meV per atom below the crystal. That structure has a formation energy of −0.865 eV per atom and 16.4 Å³ per atom, and is listed with 4 atoms in its primitive cell. On its own mesh of k-points, that structure's gap is zero in r²SCAN.", "No lower state came from starting with parallel or opposed spins. The first, coarse run had moments, which died in the relaxation."]}, "run_times": {"relaxation_and_ground_state": ["The learned potential PET-MAD, first guess at the structure, which DFT may not use (4 atoms): 11 s on 4 vCPUs (AMD EPYC).", "r²SCAN single point, 11 runs: from 6 s (4 atoms, 128 k-points, spin-polarised) to 26 s (8 atoms, 224 k-points, spin-polarised, light settings) on 4 vCPUs (Intel Xeon), summing to 2.4 min.", "r²SCAN relaxation, 2 runs (4 atoms, 504 k-points, spin-polarised, 4 steps): 14 to 37 s each on 4 vCPUs (Intel Xeon).", "r²SCAN relaxation (4 atoms, 3,146 k-points, 7 steps): 22 s on 16 vCPUs (Intel Xeon).", "r²SCAN single point with band energies (4 atoms, 686 k-points, bands at 291 k-points): 14 s on 4 vCPUs (Intel Xeon).", "r²SCAN single point with density of states (4 atoms, 2,000 k-points): 20 s on 4 vCPUs (Intel Xeon).", "r²SCAN+SOC single point with density of states (4 atoms, 2,000 k-points): 17 s on 16 vCPUs (Intel Xeon).", "Together these used 26 vCPU-minutes."]}}